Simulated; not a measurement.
{"formula": "V4RuRh4", "space_group": "I4/mmm", "property": "Mössbauer parameters", "of": {"nucleus": "99Ru"}, "method": {"name": "r²SCAN", "program": "dft", "known_error": "In our tests its isomer shifts missed 11 measured ones by 0.06 mm/s on average, of a range of 1.9."}, "notes": ["The parameters are for atoms at rest. Velocities are for the γ ray of 89.4 keV. The coupling is eQVzz, for the excited level's tabulated quadrupole moment Q of +231 mb (Stone, IAEA, INDC(NDS)-0833, 2021).", "The hyperfine field rests on the calculated magnetic order, leaves out its orbital and dipolar parts, which can be as large, and isn't given as a value. In our tests on two oxides, with parallel spins, it was 0.9 and 2.9 times the measured one.", "The isomer shift is against Ru metal, from the density at the nucleus by a straight line that is fitted to the measured shifts of 11 sites. Four of those are complex ions, which we calculated in salts of our own choice. We haven't compared this nucleus's calculated couplings with measured ones.", "The gradients are those of the magnetic state, whose order, uneven filling of the orbitals or slight distortion can give a site a gradient or an asymmetry that the structure's symmetry forbids."], "caution": "The crystal's structure or ground state is in some doubt; see the notes after the results.", "structure": {"cell": {"a": 7.947, "c": 3.88}, "sites": [["V", "8i", 0.318, 0, 0], ["Ru", "2a", 0, 0, 0], ["Rh", "8h", 0.3316, 0.3316, 0]], "relaxed_in": "r²SCAN", "starting_structure": "a calculated one from the Alexandria database"}, "values": {"sites": {"Ru": {"isomer_shift_mm_per_s": 0.07, "quadrupole_coupling_mm_per_s": -0.47, "Vzz_1e21_V_per_m2": -6.06, "asymmetry": 0.08, "Vzz_axis": "along c", "contact_hyperfine_field_T": null}}}, "ground_state": {"method": "r²SCAN", "program": "dft", "energy_above_hull_meV_per_atom": 89, "magnetic_order": "antiferromagnetic", "kind_of_order_is_decided_in_this_method": false}, "notes_on_the_results": {"notes": ["At Ru the calculation gives a contact hyperfine field of size 0.1 T.", "By Löwdin's projections, Ru's d orbitals hold 7.35 electrons, and dxy + dx²−y² − (dxz + dyz)/2 − dz² is +0.02, with z along the axis of Vzz. These counts move charge from anions to cations, so they compare only between sites with like neighbours, and to about 0.03 electron. A positive imbalance makes Vzz more positive, but uneven p orbitals, which aren't counted, often outweigh it.", "The remaining notes are on the crystal's structure and ground state.", "The magnetic order is undecided, since the lowest states are too close to rank with confidence. DFT often gives a metal weak moments that the real one lacks, so this one's may not be real.", "In its magnetic order, a distortion strains the crystal by up to 0.5%, which is averaged out in the structure that is given."]}, "run_times": {"this_property": ["r²SCAN single point with electric field gradients, 2 runs (18 atoms, spin-polarised): 30 s (432 k-points) and 90 s (768 k-points) on 16 vCPUs.", "r²SCAN single point (18 atoms, 648 k-points, spin-polarised): 88 s on 16 vCPUs (AMD EPYC).", "Together these used 55 vCPU-minutes."]}}